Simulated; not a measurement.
{"formula": "YCo2GeN", "space_group": "Cmcm", "property": "plasma frequency and Fermi velocity", "method": {"name": "r²SCAN", "program": "The DFT code and BoltzTraP2 26.3.1", "known_error": "In our tests on 28 metals, its plasma frequencies missed the measured ones by 13% in the median and were mostly too high, most of all in the magnets Fe and FeSn, at 1.7 and 2.6 times the measured."}, "notes": ["BoltzTraP2 interpolated the bands from 363 irreducible k-points. The sums over the Fermi surface are at 300 K, without spin–orbit coupling. The plasma frequency is Drude's, unscreened. All electrons are taken to have one mean free path λ, which isn't calculated. Correlations that make electrons heavier are left out.", "These are the figures of the magnetic order that is given, and can change much with that order.", "The remaining notes are on the crystal's structure and ground state.", "r²SCAN can give a metal moments that are too large, or that the real one lacks, and can choose the wrong order.", "r²SCAN puts the magnetic metals Cr, Fe and Co too low in energy beside many of their compounds, so this crystal's energy above the hull may be too high."], "caution": "The crystal's structure or ground state is in some doubt; see the notes after the results.", "structure": {"cell": {"a": 3.544, "b": 10.973, "c": 6.841}, "sites": [["Y", "4c", 0, 0.4599, 0.25], ["Co", "8f", 0, 0.162, 0.0522], ["Ge", "4c", 0, 0.7332, 0.25], ["N", "4a", 0, 0, 0]], "relaxed_in": "r²SCAN", "starting_structure": "a calculated one from the Alexandria database"}, "values": {"plasma_frequency_eV": 1.84, "rms_fermi_velocity_1e5_m_per_s": 1.92, "resistivity_times_mean_free_path_1e-16_ohm_m2": 30.8, "lowest_plasma_frequency_eV": 1.44, "highest_plasma_frequency_eV": 2.05, "resistivity_times_mean_free_path_along_best_axis_1e-16_ohm_m2": 26.0, "resistivity_times_mean_free_path_along_worst_axis_1e-16_ohm_m2": 45.2}, "ground_state": {"method": "r²SCAN", "program": "dft", "energy_above_hull_meV_per_atom": 121, "magnetic_order": "antiferromagnetic", "kind_of_order_is_decided_in_this_method": false}, "notes_on_the_results": {"notes": ["The plasma frequency is 2.05 eV along a, 1.97 along b and 1.44 along c, with a root mean square of 1.84. On their own k-mesh, these sums have 0.47 states per eV and atom at the Fermi level.", "The resistivity times λ is 26.0 × 10⁻¹⁶ Ω m² along b, 27.3 along a and 45.2 along c, with a harmonic mean of 30.8.", "The remaining notes are on the crystal's structure and ground state.", "The magnetic order is undecided, since the lowest states are too close to rank with confidence."]}, "run_times": {"this_property": ["r²SCAN single point with band energies, 5 runs (20 atoms, 384 k-points, spin-polarised): from 73 s (bands at 172 k-points) to 4.1 min (bands at 320 k-points) on 16 vCPUs, summing to 14 min.", "BoltzTraP2, band interpolation and Boltzmann transport, 3 runs (20 atoms, 18 bands): from 3 s (68 irreducible k-points) to 4 s (363 irreducible k-points) on 4 vCPUs (Intel Xeon), summing to 10 s.", "Together these used 3.7 vCPU-hours."]}}